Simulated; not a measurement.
{"material": "amorphous SiO₂/largely crystalline HfO₂ with an oxide layer of 50% Dy and 50% V", "family": "dipole layers between amorphous silica and largely crystalline hafnia", "design": {"dopant": "Dy", "codopant": "V", "share": 50}, "added_cations_1e14_per_cm2": {"Dy": 3.63, "V": 3.63}, "method": "Learned potentials made this structure. NEP89 quenched the two films, and PET-MAD relaxed them, and then, with every mass set to 25 u, melted the middle of the stack at 5000 K, held it at 3200 K for 4.5 ps, cooled it to 1400 K in 9 ps and then to 100 K, and relaxed it. r²SCAN in our DFT code at 500 eV (PAW, Γ point, dipole correction) then relaxed it for up to 12 steps, towards 0.12 eV/Å. Atoms tagged 0 stayed where the potentials put them, and those tagged 2 moved as one body. The undoped stacks' and crystalline oxides' values were calculated beforehand in our DFT code, with the same PAW files. A threshold shift is the vacuum step of a blank, which is the same stack with a layer of HfO₂, less this stack's. The learned potential is poor for open 4f shells, so it melted Y in place of Dy, and only the DFT relaxation tells the two apart. There Dy is trivalent, with its 4f electrons held in the core, so their levels are left out of the gap.", "check_against_measurements": "This method missed its check: for six elements, differences between mean shifts were 0.32 V off, where 0.25 was allowed and predicting no change gives 0.44. That supports a large change's direction, and not its size. The other quantities are unchecked. Measured with Dy alone, in other stacks: about −0.25 V from a 1 nm cap, of which an unknown share reached the interface (Van Elshocht et al., Journal of Vacuum Science and Technology B 27, 209, 2009). No measured shift was compared for V.", "limits": "There is no silicon channel, gate metal or fixed charge, and the layer was put at the interface by hand. The potentials have no explicit long-range electrostatics. PET-MAD's energies favour large dipoles more than r²SCAN's do, so it probably exaggerates differences between layers. The slab's free faces can set its gap. The melt's height is fixed by an assumed volume for each oxide, which the added thickness mostly repeats.", "note": "This is one small glass. Its step scatters from glass to glass by 0.6 to 1.2 V, depending on the layer, so only the mean of many is a prediction. A state's shares are as our DFT code divides it among the atoms, and another division would give other shares.", "caution": "Some of these results are doubtful; see the notes after them.", "zero_of_the_shifts": "The blank only adds HfO₂ to HfO₂, which should shift nothing, yet its vacuum step lies 0.26 ± 0.05 V from that of the stack with no layer, for an unknown cause. So the zero of these shifts is unsure by about that much, and those from the blank were mostly more negative than the measured ones.", "threshold_shift_of_all_cells_V": {"mean": -0.297, "standard_error": 0.083, "cells": 126, "mean_from_the_stack_with_no_layer": -0.037}, "r2SCAN": {"vacuum_step_hafnia_less_silica_eV": -0.918, "slab_gap_eV": 2.107, "highest_filled_state_shares": {"Si": 0.0, "O": 0.95, "Hf": 0.04, "V": 0.0, "Dy": 0.0}, "lowest_empty_state_shares": {"Si": 0.0, "O": 0.23, "Hf": 0.03, "V": 0.74, "Dy": 0.0}, "threshold_shift_V": -0.61, "largest_force_left_eV_per_angstrom": 0.064, "dopants": {"Dy": {"effective_coordination_number": 5.46, "oxygen_bond_angstrom": 2.273, "share_of_its_oxygens_on_Si": 0.39, "share_of_its_oxygens_on_Hf": 0.56}, "V": {"effective_coordination_number": 4.14, "oxygen_bond_angstrom": 1.751, "share_of_its_oxygens_on_Si": 0.11, "share_of_its_oxygens_on_Hf": 0.67}}, "Si_O_Si_bridges": 42, "oxygens_on_one_Si": 12, "O_O_bonds": 0}, "structure_from_the_learned_potentials": {"cell_angstrom": [10.5, 10.5, 29.0], "elements": "Si O O O O O O O O O Si O Si O O Si Si Si O O O O Si O O O O O Si O O Si O O O Si Si O O O O O O O O Si O Si O O Si Si Si O Si Si Si Si O O Si O O Si O O O Si O O Si O O O Hf Hf Hf O O Hf Hf O O O O Hf O O O Hf O O Hf O O O Hf O O Hf Hf Hf O Hf O O O O Hf O Hf O O O Hf Hf O O O O Hf O Hf O Hf O O O O Hf O O O O O O O Hf O O O O Hf Hf O O V V Dy O O O O O O O Dy V Dy O O O O O Dy V O O", "tags": "101111111000101100001001001001001111110001001000101111111000110011000111211211111111222211121212121221211221222221112122212122121222112111211222111111111111111111111111", "positions_angstrom": [[6.884, 5.05, 13.18], [1.604, 3.578, 8.443], [9.128, 1.367, 9.606], [2.379, 3.617, 10.956], [7.716, 5.989, 12.15], [7.885, 9.687, 9.616], [7.336, 0.193, 12.064], [4.173, 6.48, 10.725], [4.584, 8.819, 15.858], [5.848, 6.997, 8.806], [1.526, 3.075, 6.91], [8.261, 9.441, 5.179], [8.382, 4.995, 15.517], [1.726, 1.472, 6.845], [9.326, 7.922, 11.632], [0.256, 8.632, 11.438], [8.939, 3.014, 5.825], [4.393, 4.19, 6.852], [9.164, 0.213, 7.302], [5.529, 4.785, 5.793], [5.344, 10.412, 10.45], [5.599, 0.946, 6.007], [9.341, 0.075, 5.684], [10.437, 10.255, 11.547], [7.541, 5.536, 7.363], [2.897, 3.779, 6.246], [3.315, 2.833, 13.324], [0.413, 10.182, 5.422], [8.28, 0.438, 8.622], [1.057, 8.242, 12.781], [4.138, 5.215, 8.085], [7.196, 8.347, 5.811], [1.114, 1.499, 10.047], [6.71, 8.237, 11.325], [3.567, 1.755, 9.44], [10.22, 1.222, 10.8], [2.076, 8.715, 9.01], [7.005, 5.512, 14.764], [1.435, 9.415, 7.662], [3.192, 10.084, 5.774], [8.231, 4.339, 5.122], [9.846, 2.296, 11.887], [5.116, 2.912, 7.548], [6.744, 0.899, 8.337], [8.255, 6.726, 9.64], [7.1, 5.345, 5.803], [7.702, 2.66, 6.849], [7.386, 6.855, 8.307], [3.109, 7.524, 8.595], [7.171, 6.848, 5.123], [2.189, 2.635, 9.7], [4.311, 6.523, 9.078], [2.353, 3.871, 12.565], [7.567, 3.602, 13.057], [4.097, 0.21, 9.464], [7.982, 7.204, 11.172], [6.783, 9.779, 10.811], [1.708, 10.411, 6.406], [7.702, 8.119, 7.34], [9.097, 1.572, 5.033], [4.111, 6.325, 12.364], [2.726, 5.502, 12.658], [4.488, 10.1, 8.003], [6.295, 1.896, 7.146], [0.877, 8.218, 9.99], [1.174, 7.702, 18.367], [5.653, 8.899, 5.829], [4.717, 10.113, 6.394], [10.487, 3.394, 6.336], [5.322, 5.352, 12.809], [4.011, 8.989, 14.349], [3.96, 7.668, 13.346], [4.748, 5.938, 23.967], [6.482, 7.447, 18.324], [9.48, 3.101, 13.636], [6.187, 9.441, 22.44], [7.634, 4.19, 19.859], [1.889, 0.155, 18.134], [3.728, 5.878, 20.203], [7.685, 0.703, 19.912], [2.61, 7.682, 19.813], [10.164, 7.847, 15.054], [3.808, 2.527, 19.447], [3.421, 4.791, 17.937], [2.307, 5.94, 23.915], [0.937, 2.44, 22.435], [9.999, 9.44, 23.966], [5.072, 0.691, 22.149], [1.143, 5.888, 20.205], [0.223, 9.538, 18.495], [7.131, 9.559, 16.994], [10.321, 7.69, 22.152], [5.267, 9.076, 17.745], [5.074, 7.689, 22.153], [9.257, 7.873, 18.208], [10.323, 4.191, 22.151], [8.589, 8.196, 16.282], [2.307, 2.44, 23.908], [8.865, 6.014, 19.888], [8.853, 4.188, 23.544], [6.19, 2.44, 22.445], [5.085, 5.915, 18.733], [9.999, 5.939, 23.966], [7.86, 7.821, 19.791], [4.739, 0.503, 18.373], [5.073, 4.188, 22.152], [2.348, 0.687, 21.953], [8.489, 3.388, 15.752], [0.938, 5.941, 22.44], [2.307, 9.443, 23.913], [3.6, 4.187, 23.541], [7.558, 2.442, 23.922], [7.601, 4.185, 21.96], [6.443, 2.412, 20.371], [2.526, 4.179, 19.82], [10.351, 5.972, 18.435], [7.6, 0.695, 21.96], [1.202, 2.412, 20.269], [7.6, 7.689, 21.959], [4.748, 9.439, 23.964], [3.601, 0.688, 23.538], [1.034, 4.03, 18.463], [6.187, 5.938, 22.442], [9.843, 1.307, 14.535], [3.602, 7.688, 23.542], [7.557, 9.443, 23.913], [6.568, 9.508, 20.224], [2.35, 4.191, 21.954], [8.61, 6.074, 16.705], [8.852, 7.689, 23.542], [10.001, 2.438, 23.964], [10.321, 0.689, 22.148], [4.914, 2.49, 16.708], [6.417, 5.901, 20.336], [4.748, 2.437, 23.967], [7.891, 9.266, 14.44], [3.832, 9.285, 19.968], [2.915, 0.507, 19.743], [7.558, 5.941, 23.915], [9.17, 4.035, 18.461], [9.078, 9.746, 19.764], [2.35, 7.689, 21.958], [0.938, 9.44, 22.439], [8.853, 0.689, 23.543], [3.961, 7.511, 18.174], [2.87, 9.778, 9.943], [6.825, 10.371, 13.727], [2.262, 4.585, 16.567], [8.428, 1.185, 16.307], [6.813, 1.22, 14.673], [2.685, 9.986, 14.497], [2.915, 5.394, 15.301], [9.857, 9.846, 16.56], [5.115, 9.981, 13.613], [6.084, 4.106, 18.47], [9.973, 1.398, 18.124], [0.904, 6.208, 14.219], [10.264, 2.732, 19.088], [3.551, 1.696, 15.032], [9.02, 2.446, 20.303], [1.271, 9.455, 20.326], [0.762, 5.544, 16.518], [0.901, 3.969, 13.283], [2.16, 2.943, 16.077], [0.365, 9.796, 14.368], [5.351, 2.25, 18.276], [9.514, 5.136, 14.334], [7.052, 1.585, 18.12]]}, "structure_after_r2SCAN": {"cell_angstrom": [10.5, 10.5, 29.0], "elements": "Si O O O O O O O O O Si O Si O O Si Si Si O O O O Si O O O O O Si O O Si O O O Si Si O O O O O O O O Si O Si O O Si Si Si O Si Si Si Si O O Si O O Si O O O Si O O Si O O O Hf Hf Hf O O Hf Hf O O O O Hf O O O Hf O O Hf O O O Hf O O Hf Hf Hf O Hf O O O O Hf O Hf O O O Hf Hf O O O O Hf O Hf O Hf O O O O Hf O O O O O O O Hf O O O O Hf Hf O O V V Dy O O O O O O O Dy V Dy O O O O O Dy V O O", "tags": "101111111000101100001001001001001111110001001000101111111000110011000111211211111111222211121212121221211221222221112122212122121222112111211222111111111111111111111111", "positions_angstrom": [[6.92, 4.958, 13.066], [1.604, 3.578, 8.443], [9.107, 1.372, 9.603], [2.329, 3.53, 10.926], [7.731, 5.95, 12.073], [7.9, 9.662, 9.579], [7.396, 0.185, 12.001], [4.183, 6.485, 10.684], [4.813, 8.932, 15.717], [5.848, 6.997, 8.806], [1.526, 3.075, 6.91], [8.261, 9.441, 5.179], [8.491, 4.952, 15.332], [1.726, 1.472, 6.845], [9.356, 7.912, 11.624], [0.283, 8.606, 11.36], [8.939, 3.014, 5.825], [4.393, 4.19, 6.852], [9.164, 0.213, 7.302], [5.529, 4.785, 5.793], [5.362, 10.386, 10.437], [5.599, 0.946, 6.007], [9.341, 0.075, 5.684], [10.475, 10.235, 11.473], [7.541, 5.536, 7.363], [2.897, 3.779, 6.246], [3.466, 2.766, 13.181], [0.413, 10.182, 5.422], [8.28, 0.438, 8.622], [1.158, 8.21, 12.645], [4.138, 5.215, 8.085], [7.196, 8.347, 5.811], [1.136, 1.394, 9.863], [6.741, 8.225, 11.312], [3.595, 1.734, 9.43], [10.281, 1.192, 10.704], [2.089, 8.701, 8.983], [7.05, 5.389, 14.655], [1.435, 9.415, 7.662], [3.192, 10.084, 5.774], [8.231, 4.339, 5.122], [10.041, 2.352, 11.73], [5.116, 2.912, 7.548], [6.744, 0.899, 8.337], [8.285, 6.736, 9.615], [7.1, 5.345, 5.803], [7.702, 2.66, 6.849], [7.386, 6.855, 8.307], [3.124, 7.526, 8.548], [7.171, 6.848, 5.123], [2.193, 2.581, 9.65], [4.314, 6.528, 9.051], [2.436, 3.801, 12.52], [7.626, 3.525, 12.898], [4.106, 0.187, 9.468], [8.012, 7.195, 11.151], [6.804, 9.757, 10.775], [1.708, 10.411, 6.406], [7.702, 8.119, 7.34], [9.097, 1.572, 5.033], [4.162, 6.272, 12.308], [2.773, 5.444, 12.553], [4.488, 10.1, 8.003], [6.295, 1.896, 7.146], [0.862, 8.178, 9.907], [1.44, 7.698, 17.999], [5.653, 8.899, 5.829], [4.717, 10.113, 6.394], [10.487, 3.394, 6.336], [5.358, 5.264, 12.703], [4.109, 8.963, 14.255], [4.053, 7.604, 13.31], [5.025, 5.908, 23.629], [6.752, 7.411, 17.968], [9.572, 3.077, 13.478], [6.464, 9.412, 22.103], [7.906, 4.163, 19.53], [2.128, 0.182, 17.826], [3.995, 5.848, 19.892], [7.907, 0.649, 19.558], [2.85, 7.638, 19.462], [10.203, 7.825, 14.851], [4.054, 2.543, 19.188], [3.657, 4.758, 17.631], [2.584, 5.91, 23.578], [1.214, 2.411, 22.097], [10.276, 9.41, 23.629], [5.349, 0.661, 21.811], [1.408, 5.895, 19.867], [0.475, 9.521, 18.195], [7.4, 9.666, 16.975], [10.598, 7.661, 21.815], [5.477, 9.086, 17.66], [5.35, 7.659, 21.816], [9.525, 7.837, 17.964], [10.6, 4.161, 21.813], [8.688, 8.164, 16.114], [2.584, 2.411, 23.571], [9.124, 5.97, 19.601], [9.13, 4.159, 23.206], [6.467, 2.41, 22.108], [5.336, 5.889, 18.408], [10.276, 5.91, 23.629], [8.102, 7.759, 19.482], [5.02, 0.563, 18.156], [5.35, 4.159, 21.815], [2.625, 0.658, 21.616], [8.673, 3.347, 15.551], [1.215, 5.911, 22.103], [2.584, 9.414, 23.576], [3.878, 4.158, 23.203], [7.835, 2.413, 23.585], [7.878, 4.156, 21.622], [6.685, 2.391, 20.046], [2.797, 4.158, 19.503], [10.594, 5.946, 18.136], [7.877, 0.666, 21.622], [1.462, 2.356, 19.932], [7.876, 7.66, 21.621], [5.025, 9.409, 23.627], [3.878, 0.658, 23.201], [1.294, 3.995, 18.158], [6.464, 5.909, 22.105], [9.877, 1.224, 14.267], [3.879, 7.659, 23.204], [7.834, 9.414, 23.576], [6.789, 9.45, 19.884], [2.628, 4.162, 21.617], [8.75, 6.036, 16.501], [9.129, 7.66, 23.205], [10.278, 2.409, 23.626], [10.598, 0.66, 21.811], [5.125, 2.518, 16.461], [6.689, 5.909, 20.0], [5.025, 2.408, 23.63], [7.796, 9.175, 14.362], [4.118, 9.257, 19.517], [3.176, 0.524, 19.413], [7.835, 5.911, 23.578], [9.442, 4.014, 18.164], [9.338, 9.751, 19.465], [2.627, 7.66, 21.621], [1.214, 9.41, 22.101], [9.13, 0.66, 23.206], [4.2, 7.454, 17.857], [2.886, 9.74, 9.945], [6.82, 10.338, 13.629], [2.452, 4.49, 16.313], [8.591, 1.111, 16.082], [6.8, 1.17, 14.602], [2.768, 9.915, 14.42], [3.096, 5.329, 15.072], [10.032, 9.814, 16.314], [5.102, 10.01, 13.418], [6.352, 4.117, 18.157], [10.224, 1.393, 17.791], [0.972, 6.175, 14.066], [10.519, 2.692, 18.784], [3.841, 1.586, 14.843], [9.266, 2.395, 19.977], [1.569, 9.414, 19.992], [0.918, 5.468, 16.236], [1.028, 3.888, 13.313], [2.412, 2.841, 15.852], [0.509, 9.78, 14.21], [5.615, 2.295, 18.013], [9.551, 5.146, 14.092], [7.314, 1.689, 17.83]]}, "notes_on_the_results": {"known_limit": "Where our DFT code holds a lanthanide's 4f shell in the core, it uses pslibrary's PAW files with an added f projector. That projector was set by agreement with VASP, so a repeat in VASP isn't wholly independent. "}, "run_times": ["melt and quench of 2 cells with the learned potential PET-MAD, 64 runs (168 atoms): 2,543 to 5,725 s each on 4 vCPUs (AMD EPYC, Intel Xeon).", "r²SCAN relaxation in our DFT code, 128 runs (168 atoms): 115 to 1,198 s each on 16 vCPUs (AMD EPYC, Intel Xeon).", "HSE06 single point in our DFT code, 4 runs (168 atoms): 693 to 1,513 s each on 16 vCPUs (AMD EPYC, Intel Xeon)."]}